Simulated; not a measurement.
{"formula": "Li3CeTh2Te6", "space_group": "C2/m", "property": "electric field gradients and quadrupole couplings", "method": {"name": "r²SCAN+rVV10", "program": "dft", "known_error": "In our tests on 74 crystals, none a known magnet or with a U, 83 quadrupole couplings lay typically 10% from the measured ones, but small ones can be far off, and in four salts with nearly degenerate d orbitals Fe's Mössbauer splittings were mostly 1.6 to 3 times too large."}, "notes": ["The gradients are for atoms at rest. Vzz is the tensor's principal value of largest size. A coupling is the size of eQVzz/h, for the isotope's tabulated quadrupole moment Q (Stone, IAEA, INDC(NDS)-0833, 2021). A site's number counts its element's sites in the structure's order.", "Spin–orbit coupling is left out, which can move the gradients at and beside Ce, Th and Te. In our tests it moved some heavy elements' by next to nothing, and Bi's in Bi₂Se₃ by over half.", "We haven't compared a gradient at Th with measurement, so the known error doesn't cover it.", "The gradients are those of the magnetic state, whose order, uneven filling of the orbitals or slight distortion can give a site a gradient or an asymmetry that the structure's symmetry forbids. Where it makes a site's atoms differ, the largest is given. An NQR line leaves out the hyperfine field of that order, which would split it.", "The remaining notes are on the crystal's structure and ground state.", "r²SCAN leaves the 4f electron of trivalent Ce at the Fermi level, which can make an insulator a metal. A partly filled 4f shell has several states in r²SCAN, and a calculation can end in one that is up to 0.1 eV per atom above the lowest.", "r²SCAN+rVV10 can give a metal moments that are too large, or that the real one lacks, and can choose the wrong order."], "caution": "Some of these results are doubtful; see the notes after them.", "values": {"sites": {"Li1": {"Vzz_1e21_V_per_m2": -0.02}, "Li2": {"Vzz_1e21_V_per_m2": 0.01}, "Ce": {"Vzz_1e21_V_per_m2": null}, "Th": {"Vzz_1e21_V_per_m2": -2.83, "asymmetry": 0.08, "isotope": "229Th", "quadrupole_coupling_size_MHz": 213, "highest_NQR_line_MHz": 63.8}, "Te1": {"Vzz_1e21_V_per_m2": 1.05, "asymmetry": 0.45}, "Te2": {"Vzz_1e21_V_per_m2": 0.74, "asymmetry": 0.68}}}, "structure": {"cell": {"a": 7.543, "b": 13.119, "c": 7.612, "beta": 109.41}, "sites": [["Li", "2a", 0, 0, 0], ["Li", "4g", 0, 0.3336, 0], ["Ce", "2d", 0, 0.5, 0.5], ["Th", "4h", 0, 0.166, 0.5], ["Te", "4i", 0.2524, 0, 0.77], ["Te", "8j", 0.2421, 0.1692, 0.2321]], "relaxed_in": "r²SCAN+rVV10", "starting_structure": "a calculated one from the Alexandria database"}, "ground_state": {"method": "r²SCAN+rVV10", "program": "dft", "energy_above_hull_meV_per_atom": 63, "magnetic_order": "antiferromagnetic", "kind_of_order_is_decided_in_this_method": false}, "notes_on_the_results": {"notes": ["In 10²¹ V/m², Vzz comes out as −1.04 (asymmetry 0.20) at Ce. That isn't given as a value, since the f shell may be partly filled, and this calculation can't be relied on for which of its orbitals are filled.", "At Th, Te1 and Te2, a coarser mesh of k-points may change the gradient by up to a quarter, or by 0.04 × 10²¹ V/m² where it is small.", "At Li1 the asymmetry comes out as 0.28, with Vzz towards a neighbouring Te, and 7Li's coupling and highest NQR line as 0.017 and 0.009 MHz. Only Vzz is given as a value, and it shows only that the gradient is near zero, since in a metal so small a one may be mostly the k-mesh's noise.", "At Li2 the asymmetry comes out as 0.42, with Vzz at 78° to its shortest bond (to Te), and 7Li's coupling and highest NQR line as 0.0082 and 0.0042 MHz. Only Vzz is given as a value, and it shows only that the gradient is near zero, since in a metal so small a one may be mostly the k-mesh's noise.", "The remaining notes are on the crystal's structure and ground state.", "The magnetic order is undecided, since the states that were compared may fill their orbitals differently."]}, "run_times": {"this_property": ["r²SCAN+rVV10 single point with electric field gradients, 2 runs (24 atoms, spin-polarised): 6.4 min (144 k-points) and 13 min (288 k-points) on 16 vCPUs (Intel Xeon)."]}}